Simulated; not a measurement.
{"formula": "Ni3PtSi2", "space_group": "P4mm", "property": "plasma frequency and Fermi velocity", "method": {"name": "r²SCAN", "program": "The DFT code and BoltzTraP2 26.3.1", "known_error": "In our tests on 28 metals, its plasma frequencies missed the measured ones by 13% in the median and were mostly too high, most of all in the magnets Fe and FeSn, at 1.7 and 2.6 times the measured."}, "notes": ["BoltzTraP2 interpolated the bands from 630 irreducible k-points. The sums over the Fermi surface are at 300 K, without spin–orbit coupling. The plasma frequency is Drude's, unscreened. All electrons are taken to have one mean free path λ, which isn't calculated. Correlations that make electrons heavier are left out."], "values": {"plasma_frequency_eV": 3.55, "rms_fermi_velocity_1e5_m_per_s": 5.94, "resistivity_times_mean_free_path_1e-16_ohm_m2": 25.2, "lowest_plasma_frequency_eV": 3.14, "highest_plasma_frequency_eV": 3.74, "resistivity_times_mean_free_path_along_best_axis_1e-16_ohm_m2": 22.6, "resistivity_times_mean_free_path_along_worst_axis_1e-16_ohm_m2": 32.7}, "structure": {"cell": {"a": 3.483, "c": 5.94}, "sites": [["Ni", "1a", 0, 0, 0], ["Ni", "2c", 0.5, 0, 0.3572], ["Pt", "1b", 0.5, 0.5, 0.7273], ["Si", "1a", 0, 0, 0.6158], ["Si", "1b", 0.5, 0.5, 0.1147]], "relaxed_in": "r²SCAN", "starting_structure": "a calculated one from the Open Quantum Materials Database"}, "ground_state": {"method": "r²SCAN", "program": "dft", "energy_above_hull_meV_per_atom": 30, "magnetic_order": "none"}, "notes_on_the_results": {"notes": ["The plasma frequency is 3.74 eV in the ab plane and 3.14 along c, with a root mean square of 3.55. On their own k-mesh, these sums have 0.16 states per eV and atom at the Fermi level.", "The resistivity times λ is 22.6 × 10⁻¹⁶ Ω m² in the ab plane and 32.7 along c, with a harmonic mean of 25.2."]}, "run_times": {"this_property": ["r²SCAN single point with band energies, 4 runs (6 atoms, 640 k-points): from 14 s (bands at 105 k-points) to 28 s (bands at 320 k-points) on 4 vCPUs (AMD EPYC), summing to 88 s.", "r²SCAN single point with band energies (6 atoms, 640 k-points, bands at 630 k-points): 11 s on 16 vCPUs (AMD EPYC).", "BoltzTraP2, band interpolation and Boltzmann transport, 3 runs (6 atoms, 4 bands): from 6 s (105 irreducible k-points) to 8 s (630 irreducible k-points) on 4 vCPUs (AMD EPYC), summing to 20 s.", "Together these used 10 vCPU-minutes."]}}